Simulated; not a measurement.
{"formula": "Ba6Ge2NF", "space_group": "P2_1/c", "property": "Seebeck coefficient against doping and temperature", "of": {"carriers": "holes"}, "method": {"name": "Boltzmann equation at a constant relaxation time, on r²SCAN's bands with spin–orbit coupling and without rVV10", "program": "The DFT code and BoltzTraP2 26.3.1", "known_error": "In our tests on 18 doped crystals with gaps under 1 eV in r²SCAN, it missed 76 measured coefficients by 24 μV/K in the median, and nine in ten by under 100. Our checks add no k-points between the lines that a note describes, so a value can occasionally be off by several times what they show, above all where many bands cross near an edge, as in a supercell."}, "notes": ["The undoped values hang on the gap, and the coefficient above all on the assumption that electrons and holes have the same relaxation time. At 300 K they hold only for a perfect crystal, since a real one's defects can outnumber so few carriers.", "Each mass is that of one parabolic band with as many holes and the same conductivity or Seebeck coefficient. Those are of the holes alone, and count the undoped crystal's own among them.", "The values without an axis are for grains of all orientations side by side. In so low a symmetry the axes are the conductivity's principal ones, which are found anew at each doping and temperature.", "While one sign of carrier conducts, the coefficient depends on how the relaxation time changes with energy, and not on its length. The second set of values has scattering in proportion to the density of states, which in doped crystals missed measurements by more, nearly always falling short, and sometimes had the wrong sign.", "The highest power factor is sought among the dopings of 10¹⁷ to 10²¹ per cm³ that give the coefficient the carriers' own sign, and leave the Fermi level within 0.5 eV of the gap.", "Doping only moves the Fermi level in the static crystal's bands, which is crude at 10²¹ per cm³. Phonon drag and polarons are left out, and whether the crystal can be so doped or so heated isn't calculated."], "caution": "Some of these results are doubtful; see the notes after them.", "structure": {"cell": {"a": 7.577, "b": 7.711, "c": 13.216, "beta": 125.01}, "sites": [["Ba", "4e", 0.1605, 0.2179, 0.4588], ["Ba", "4e", 0.2384, 0.7038, 0.4569], ["Ba", "4e", 0.3227, 0.0188, 0.242], ["Ge", "4e", 0.2369, 0.0403, 0.7496], ["N", "2a", 0, 0, 0], ["F", "2d", 0.5, 0, 0.5]], "relaxed_in": "r²SCAN+rVV10", "starting_structure": "a calculated one from the Alexandria database"}, "values": {"net_doping_per_cm3": [1e+18, 1e+19, 1e+20, 1e+21], "seebeck_coefficient_microvolt_per_K": {"300 K": [607, 410, 220, 74], "600 K": [547, 499, 306, 126], "900 K": [29, 334, 347, 160]}, "seebeck_coefficient_with_scattering_by_density_of_states_microvolt_per_K": {"300 K": [550, 354, 173, 32], "600 K": [null, 433, 249, 74], "900 K": [-269, -40, 279, 108]}, "seebeck_coefficient_by_axis_microvolt_per_K": {"best conducting": {"300 K": [603, 406, 218, 76], "600 K": [612, 498, 303, 123], "900 K": [-18, 411, 344, 154]}, "second": {"300 K": [609, 411, 220, 71], "600 K": [500, 495, 301, 121], "900 K": [-68, 292, 340, 174]}, "third": {"300 K": [613, 415, 226, 76], "600 K": [505, 507, 314, 136], "900 K": [200, 279, 357, 155]}}, "conductivity_over_relaxation_time_1e18_per_ohm_m_s": {"300 K": [0.032, 0.32, 3.0, 28], "600 K": [0.034, 0.28, 2.7, 24], "900 K": [0.26, 0.34, 2.3, 21]}, "conductivity_over_relaxation_time_by_axis_1e18_per_ohm_m_s": {"best conducting": {"300 K": [0.042, 0.42, 4.0, 36], "600 K": [0.041, 0.36, 3.5, 31], "900 K": [0.29, 0.4, 3.0, 26]}, "second": {"300 K": [0.029, 0.29, 2.8, 25], "600 K": [0.031, 0.25, 2.4, 21], "900 K": [0.27, 0.32, 2.1, 18]}, "third": {"300 K": [0.025, 0.24, 2.4, 23], "600 K": [0.028, 0.23, 2.2, 21], "900 K": [0.23, 0.31, 2.0, 18]}}, "undoped_seebeck_coefficient_microvolt_per_K": {"300 K": null, "600 K": null, "900 K": -18}, "undoped_seebeck_coefficient_with_scattering_by_density_of_states_microvolt_per_K": {"300 K": -862, "600 K": -440, "900 K": -283}, "undoped_seebeck_coefficient_by_axis_microvolt_per_K": {"best conducting": {"300 K": null, "600 K": -150, "900 K": -70}, "second": {"300 K": -312, "600 K": -152, "900 K": -114}, "third": {"300 K": 530, "600 K": 275, "900 K": 166}}, "undoped_conductivity_over_relaxation_time_1e18_per_ohm_m_s": {"300 K": 1.9e-05, "600 K": 0.02, "900 K": 0.27}, "undoped_conductivity_over_relaxation_time_by_axis_1e18_per_ohm_m_s": {"best conducting": {"300 K": 2.5e-05, "600 K": 0.025, "900 K": 0.29}, "second": {"300 K": 1.8e-05, "600 K": 0.02, "900 K": 0.28}, "third": {"300 K": 1.4e-05, "600 K": 0.016, "900 K": 0.23}}, "undoped_carriers_of_each_sign_per_cm3": {"300 K": 250000000000000.0, "600 K": 3.1e+17, "900 K": 4.9e+18}, "fermi_level_below_the_valence_band_top_eV": {"300 K": [-0.12, -0.06, 0.01, 0.13], "600 K": [-0.29, -0.17, -0.05, 0.11], "900 K": [-0.37, -0.3, -0.14, 0.07]}, "conductivity_mass_in_electron_masses": {"300 K": [0.89, 0.89, 0.92, 1.0], "600 K": [1.0, 1.0, 1.0, 1.2], "900 K": [1.2, 1.2, 1.2, 1.4]}, "seebeck_mass_in_electron_masses": {"300 K": [2.4, 2.4, 2.5, 2.6], "600 K": [2.5, 2.5, 2.5, 2.4], "900 K": [2.4, 2.4, 2.3, 2.2]}, "highest_power_factor_over_relaxation_time_1e10_W_per_m_K2_s": {"300 K": 18, "600 K": 41, "900 K": 54}, "doping_at_that_power_factor_per_cm3": {"300 K": 4e+20, "600 K": 6e+20, "900 K": 8e+20}, "seebeck_coefficient_at_that_power_factor_microvolt_per_K": {"300 K": 128, "600 K": 159, "900 K": 178}, "gap_of_these_bands_eV": 0.62}, "ground_state": {"method": "r²SCAN+rVV10", "program": "dft", "energy_above_hull_meV_per_atom": 0, "magnetic_order": "none"}, "notes_on_the_results": {"notes": ["The undoped crystal's own electrons and holes change the coefficient by 10 μV/K or more up to 10¹⁸ per cm³ at 600 K and up to 10¹⁹ at 900 K, and the second set's often at heavier doping and lower temperature too. Those values hang on the gap, and on giving electrons and holes the same relaxation time. r²SCAN usually makes a gap too narrow.", "The bands have a gap of 0.62 eV, against a gap of 0.62 eV without spin–orbit coupling.", "Within 0.3 eV of their top, the valence bands have maxima at a point near k = (0.06, 0.12, 0.08) (4 valleys), at Γ (one valley, 0.03 eV lower), at Γ (one valley, 0.06 eV lower), at a point near k = (0.04, 0, −0.01) (one valley, 0.11 eV lower) and further off at other points. Here k is in the reciprocal axes of the conventional cell. Valleys with a barrier of under 15 meV between them count as one. Where two bands cross, the interpolation can make the crossing look like a valley.", "The sums count the calculated bands' states within 1.2 eV of the band edges, with BoltzTraP2's limit on the Fermi function's argument (fd._FD_XMAX) set to 60. For the second set, our script finds the mean squared velocity at each energy in bins of 0.005 meV, on up to eight randomly shifted k-meshes.", "BoltzTraP2 interpolated the bands from 720 k-points that symmetry leaves distinct, and misses further points near the edges by about 3 meV. The crystal's lattice planes lie up to 10.8 Å apart, so each k-point near a band edge was put on a line of 12 across the zone, at right angles to those planes. As a check, the sums were repeated with lines of half as many, and with a Fourier series that is smoother from one line to the next, each time with other random shifts. That changes the given tables of Seebeck coefficients and conductivities by 5% or less, with a coefficient's size taken as at least 86 μV/K and at most 500. Any that it changes by over 5%, or doesn't give, is null, as is an axis's coefficient wherever its conductivity is. So is any mass or power factor that rests on one, or itself changes by over 10%, or whose best doping isn't settled.", "The remaining notes are on the crystal's structure and ground state.", "At its size, the gap in r²SCAN+rVV10 is typically 20 to 40% too narrow, by our tests, and can be under half the real one."]}, "run_times": {"this_property": ["r²SCAN single point (20 atoms, 18 k-points): 18 s on 4 vCPUs (AMD EPYC).", "r²SCAN single point (20 atoms, 72 k-points): 17 s on 16 vCPUs (AMD EPYC).", "r²SCAN single point with band energies, 2 runs (20 atoms, 36 k-points): 15 s (bands at 20 k-points) and 29 s (bands at 97 k-points) on 16 vCPUs (AMD EPYC).", "r²SCAN+SOC single point with band energies, 4 runs (20 atoms, 36 k-points): from 54 s (bands at 25 k-points) to 4.3 min (bands at 134 k-points) on 16 vCPUs (Intel Xeon), summing to 12 min.", "r²SCAN+SOC single point with band energies, 2 runs (20 atoms, 36 k-points, bands at 167 k-points): 3.0 to 3.9 min each on 16 vCPUs (Intel Xeon).", "BoltzTraP2, band interpolation and Boltzmann transport, 3 runs (20 atoms, 24 bands): from 10 s to 11 s (both of those: 720 irreducible k-points) on 4 vCPUs (AMD EPYC), summing to 32 s.", "BoltzTraP2, band interpolation and search for valleys (20 atoms, 24 bands, 392 irreducible k-points): 2 s on 4 vCPUs (Intel Xeon).", "Together these used 5.4 vCPU-hours."]}}